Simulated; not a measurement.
{"series": "A free film of a compound in the phase rock salt (Fm-3m) with (110) faces, 9 layers of cations thick, at its crystal's own lattice, bare", "what_changes": "the compound", "about": "These values are gathered from the members' own records, and the series may have further members that aren't given here. A pair of members is compared in the methods that have both. The methods disagree on it if two put it in opposite orders, each by more than any stated margin, and it's otherwise too close to tell if one is within that margin. Signs are counted likewise. A percentage is null where the mean size is within the margin. Agreement between methods doesn't show that they're right.", "quantities": [{"quantity": "the mean surface energy of its two faces, in J/m²", "methods_and_checks": ["Single points, in VASP unless another code is named, on r²SCAN+rVV10 structures that the learned potential PET-MAD searched, at 0 K with static nuclei. One-shot HSE06 is HSE06's energy and levels on r²SCAN+rVV10's orbitals, without self-consistency. r²SCAN+rVV10's bare surface energies, as means over Wulff shapes, against 17 measured on oxides, nearly all by calorimetry on powders: 28% off on average (our mark is 25%), and 7 are too large in size; the changes between them are 79% off (mark 50%), and 37 of 49 go the right way. This missed our marks. The measurements disagree too: monoclinic ZrO2 has 3.45 J/m² by its heat of solution (Radha et al., 2009), and 1.93 by that of adsorbing water (Drazin and Castro, 2015). r²SCAN+rVV10's shifts of the outer atoms, against 18 from diffraction on TiO2, Al2O3, MgO and ZnO: 64% off on average (our mark is 40%), and 12 are too large in size; 16 of 18 have the right sign. This missed our marks. A search with twice the effort, from another seed, found a lower form, by over 0.02 J/m², in 0 of 40 bare films that keep their phase. The largest gain was 0.00 J/m², or 0% of their mean surface energy. The records give the forms so found, but a film with no such start may have missed as much."], "members": [{"member": "AlN", "r²SCAN+rVV10": 3.82, "r²SCAN": 3.553, "PBEsol": 3.43, "LDA": 3.595, "one-shot HSE06": 3.533, "HSE06": 3.525}, {"member": "GaN", "note": "A film that we count as having left this phase is 1.82 J/m² lower in r²SCAN+rVV10. The gap of the film is only 0.29 eV in r²SCAN+rVV10, so electrons may have moved between its faces or into empty states. Its k-mesh is then too coarse, so its energies and the vacuum's step are unsure, and no band edge is given. Any faces with which it leaves its phase are passed over, so its faces needn't be those that it has at other thicknesses.", "r²SCAN+rVV10": 2.374, "r²SCAN": 2.061, "PBEsol": 1.934, "LDA": 2.116, "one-shot HSE06": 2.087, "HSE06": 2.075}, {"member": "ZnO", "r²SCAN+rVV10": 2.022, "r²SCAN": 1.761, "PBEsol": 1.612, "LDA": 1.835, "one-shot HSE06": 1.636, "HSE06": 1.619}, {"member": "MgO", "r²SCAN+rVV10": 2.705, "r²SCAN": 2.52, "PBEsol": 2.366, "LDA": 2.55, "one-shot HSE06": 2.411, "HSE06": 2.405}], "agreement": {"margin": 0.02, "all methods": {"on_each_member's_sign": {"agree": 4, "disagree": 0}, "on_each_pair's_order": {"agree": 6, "disagree": 0}}, "r²SCAN against r²SCAN+rVV10": {"on_each_member's_sign": {"agree": 4, "disagree": 0}, "on_each_pair's_order": {"agree": 6, "disagree": 0}, "mean_difference": -0.257, "mean_absolute_difference_as_percent_of_the_mean_size": 9.4, "mean_absolute_difference_in_changes_between_members_as_percent_of_their_mean_size": 6.8}, "PBEsol against r²SCAN+rVV10": {"on_each_member's_sign": {"agree": 4, "disagree": 0}, "on_each_pair's_order": {"agree": 6, "disagree": 0}, "mean_difference": -0.395, "mean_absolute_difference_as_percent_of_the_mean_size": 14.5, "mean_absolute_difference_in_changes_between_members_as_percent_of_their_mean_size": 5.6}, "LDA against r²SCAN+rVV10": {"on_each_member's_sign": {"agree": 4, "disagree": 0}, "on_each_pair's_order": {"agree": 6, "disagree": 0}, "mean_difference": -0.206, "mean_absolute_difference_as_percent_of_the_mean_size": 7.6, "mean_absolute_difference_in_changes_between_members_as_percent_of_their_mean_size": 6.1}, "one-shot HSE06 against r²SCAN+rVV10": {"on_each_member's_sign": {"agree": 4, "disagree": 0}, "on_each_pair's_order": {"agree": 6, "disagree": 0}, "mean_difference": -0.313, "mean_absolute_difference_as_percent_of_the_mean_size": 11.5, "mean_absolute_difference_in_changes_between_members_as_percent_of_their_mean_size": 5.3}, "HSE06 against r²SCAN+rVV10": {"on_each_member's_sign": {"agree": 4, "disagree": 0}, "on_each_pair's_order": {"agree": 6, "disagree": 0}, "mean_difference": -0.324, "mean_absolute_difference_as_percent_of_the_mean_size": 11.9, "mean_absolute_difference_in_changes_between_members_as_percent_of_their_mean_size": 5.7}}}, {"quantity": "the film's energy over the compound's usual crystal, in meV per cation", "methods_and_checks": ["Single points, in VASP unless another code is named, on r²SCAN+rVV10 structures that the learned potential PET-MAD searched, at 0 K with static nuclei. One-shot HSE06 is HSE06's energy and levels on r²SCAN+rVV10's orbitals, without self-consistency. r²SCAN+rVV10's bare surface energies, as means over Wulff shapes, against 17 measured on oxides, nearly all by calorimetry on powders: 28% off on average (our mark is 25%), and 7 are too large in size; the changes between them are 79% off (mark 50%), and 37 of 49 go the right way. This missed our marks. The measurements disagree too: monoclinic ZrO2 has 3.45 J/m² by its heat of solution (Radha et al., 2009), and 1.93 by that of adsorbing water (Drazin and Castro, 2015). r²SCAN+rVV10's shifts of the outer atoms, against 18 from diffraction on TiO2, Al2O3, MgO and ZnO: 64% off on average (our mark is 40%), and 12 are too large in size; 16 of 18 have the right sign. This missed our marks. A search with twice the effort, from another seed, found a lower form, by over 0.02 J/m², in 0 of 40 bare films that keep their phase. The largest gain was 0.00 J/m², or 0% of their mean surface energy. The records give the forms so found, but a film with no such start may have missed as much."], "members": [{"member": "AlN", "r²SCAN+rVV10": 897.6, "r²SCAN": 896.9, "PBEsol": 753.4, "LDA": 760.7, "one-shot HSE06": 877.0, "HSE06": 874.7}, {"member": "GaN", "note": "A film that we count as having left this phase is 1.82 J/m² lower in r²SCAN+rVV10. The gap of the film is only 0.29 eV in r²SCAN+rVV10, so electrons may have moved between its faces or into empty states. Its k-mesh is then too coarse, so its energies and the vacuum's step are unsure, and no band edge is given. Any faces with which it leaves its phase are passed over, so its faces needn't be those that it has at other thicknesses.", "r²SCAN+rVV10": 1281.9, "r²SCAN": 1289.0, "PBEsol": 1210.7, "LDA": 1241.7, "one-shot HSE06": 1335.8, "HSE06": 1329.8}, {"member": "ZnO", "r²SCAN+rVV10": 507.8, "r²SCAN": 516.7, "PBEsol": 513.2, "LDA": 543.2, "one-shot HSE06": 547.8, "HSE06": 553.6}, {"member": "MgO", "r²SCAN+rVV10": 465.1, "r²SCAN": 433.3, "PBEsol": 406.8, "LDA": 438.4, "one-shot HSE06": 414.6, "HSE06": 413.4}], "agreement": {"margin": 3.0, "all methods": {"on_each_member's_sign": {"agree": 4, "disagree": 0}, "on_each_pair's_order": {"agree": 6, "disagree": 0}}, "r²SCAN against r²SCAN+rVV10": {"on_each_member's_sign": {"agree": 4, "disagree": 0}, "on_each_pair's_order": {"agree": 6, "disagree": 0}, "mean_difference": -4.13, "mean_absolute_difference_as_percent_of_the_mean_size": 1.5, "mean_absolute_difference_in_changes_between_members_as_percent_of_their_mean_size": 4.6}, "PBEsol against r²SCAN+rVV10": {"on_each_member's_sign": {"agree": 4, "disagree": 0}, "on_each_pair's_order": {"agree": 6, "disagree": 0}, "mean_difference": -67.1, "mean_absolute_difference_as_percent_of_the_mean_size": 8.9, "mean_absolute_difference_in_changes_between_members_as_percent_of_their_mean_size": 16.3}, "LDA against r²SCAN+rVV10": {"on_each_member's_sign": {"agree": 4, "disagree": 0}, "on_each_pair's_order": {"agree": 6, "disagree": 0}, "mean_difference": -42.1, "mean_absolute_difference_as_percent_of_the_mean_size": 7.6, "mean_absolute_difference_in_changes_between_members_as_percent_of_their_mean_size": 18.7}, "one-shot HSE06 against r²SCAN+rVV10": {"on_each_member's_sign": {"agree": 4, "disagree": 0}, "on_each_pair's_order": {"agree": 6, "disagree": 0}, "mean_difference": 5.7, "mean_absolute_difference_as_percent_of_the_mean_size": 5.2, "mean_absolute_difference_in_changes_between_members_as_percent_of_their_mean_size": 13.2}, "HSE06 against r²SCAN+rVV10": {"on_each_member's_sign": {"agree": 4, "disagree": 0}, "on_each_pair's_order": {"agree": 6, "disagree": 0}, "mean_difference": 4.77, "mean_absolute_difference_as_percent_of_the_mean_size": 5.3, "mean_absolute_difference_in_changes_between_members_as_percent_of_their_mean_size": 12.9}}}, {"quantity": "the film's gap, in eV", "methods_and_checks": ["Single points, in VASP unless another code is named, on r²SCAN+rVV10 structures that the learned potential PET-MAD searched, at 0 K with static nuclei. One-shot HSE06 is HSE06's energy and levels on r²SCAN+rVV10's orbitals, without self-consistency. The crystals' ionisation energies in HSE06, one-shot or self-consistent, against 9 from photoemission on oxides and GaN: 7% off on average (our mark is 10%), and 3 are too large in size; the changes between them are 71% off (mark 50%), and 24 of 27 go the right way. This missed our marks. A search with twice the effort, from another seed, found a lower form, by over 0.02 J/m², in 0 of 40 bare films that keep their phase. The largest gain was 0.00 J/m², or 0% of their mean surface energy. The records give the forms so found, but a film with no such start may have missed as much. One-shot gaps are wider than self-consistent ones by 10% in TiO2, 32% in CeO2, and within 5% of them in our other compounds that had both."], "members": [{"member": "AlN", "r²SCAN+rVV10": 1.58, "one-shot HSE06": 2.39, "HSE06": 2.37}, {"member": "GaN", "note": "A film that we count as having left this phase is 1.82 J/m² lower in r²SCAN+rVV10. The gap of the film is only 0.29 eV in r²SCAN+rVV10, so electrons may have moved between its faces or into empty states. Its k-mesh is then too coarse, so its energies and the vacuum's step are unsure, and no band edge is given. Any faces with which it leaves its phase are passed over, so its faces needn't be those that it has at other thicknesses."}, {"member": "ZnO", "r²SCAN+rVV10": 0.49, "one-shot HSE06": 1.73, "HSE06": 1.61}, {"member": "MgO", "r²SCAN+rVV10": 2.65, "one-shot HSE06": 3.58, "HSE06": 3.53}], "agreement": {"margin": 0.05, "all methods": {"on_each_member's_sign": {"agree": 3, "disagree": 0}, "on_each_pair's_order": {"agree": 3, "disagree": 0}}, "one-shot HSE06 against r²SCAN+rVV10": {"on_each_member's_sign": {"agree": 3, "disagree": 0}, "on_each_pair's_order": {"agree": 3, "disagree": 0}, "mean_difference": 0.993, "mean_absolute_difference_as_percent_of_the_mean_size": 63.1, "mean_absolute_difference_in_changes_between_members_as_percent_of_their_mean_size": 19.9}, "HSE06 against r²SCAN+rVV10": {"on_each_member's_sign": {"agree": 3, "disagree": 0}, "on_each_pair's_order": {"agree": 3, "disagree": 0}, "mean_difference": 0.93, "mean_absolute_difference_as_percent_of_the_mean_size": 59.1, "mean_absolute_difference_in_changes_between_members_as_percent_of_their_mean_size": 15.3}}}, {"quantity": "the crystal's ionisation energy through the film's faces, as their mean, in eV", "methods_and_checks": ["Single points, in VASP unless another code is named, on r²SCAN+rVV10 structures that the learned potential PET-MAD searched, at 0 K with static nuclei. One-shot HSE06 is HSE06's energy and levels on r²SCAN+rVV10's orbitals, without self-consistency. The crystals' ionisation energies in HSE06, one-shot or self-consistent, against 9 from photoemission on oxides and GaN: 7% off on average (our mark is 10%), and 3 are too large in size; the changes between them are 71% off (mark 50%), and 24 of 27 go the right way. This missed our marks. A search with twice the effort, from another seed, found a lower form, by over 0.02 J/m², in 0 of 40 bare films that keep their phase. The largest gain was 0.00 J/m², or 0% of their mean surface energy. The records give the forms so found, but a film with no such start may have missed as much. One-shot gaps are wider than self-consistent ones by 10% in TiO2, 32% in CeO2, and within 5% of them in our other compounds that had both."], "members": [{"member": "AlN", "r²SCAN+rVV10": 5.49, "one-shot HSE06": 6.05, "HSE06": 5.8}, {"member": "GaN", "note": "A film that we count as having left this phase is 1.82 J/m² lower in r²SCAN+rVV10. The gap of the film is only 0.29 eV in r²SCAN+rVV10, so electrons may have moved between its faces or into empty states. Its k-mesh is then too coarse, so its energies and the vacuum's step are unsure, and no band edge is given. Any faces with which it leaves its phase are passed over, so its faces needn't be those that it has at other thicknesses."}, {"member": "ZnO", "r²SCAN+rVV10": 5.59, "one-shot HSE06": 6.6, "HSE06": 6.14}, {"member": "MgO", "r²SCAN+rVV10": 5.8, "one-shot HSE06": 6.58, "HSE06": 6.36}], "agreement": {"margin": 0.05, "all methods": {"on_each_member's_sign": {"agree": 3, "disagree": 0}, "on_each_pair's_order": {"agree": 2, "disagree": 0, "too_close_to_tell": 1}}, "one-shot HSE06 against r²SCAN+rVV10": {"on_each_member's_sign": {"agree": 3, "disagree": 0}, "on_each_pair's_order": {"agree": 2, "disagree": 0, "too_close_to_tell": 1}, "mean_difference": 0.783, "mean_absolute_difference_as_percent_of_the_mean_size": 13.9, "mean_absolute_difference_in_changes_between_members_as_percent_of_their_mean_size": 145.2}, "HSE06 against r²SCAN+rVV10": {"on_each_member's_sign": {"agree": 3, "disagree": 0}, "on_each_pair's_order": {"agree": 3, "disagree": 0}, "mean_difference": 0.473, "mean_absolute_difference_as_percent_of_the_mean_size": 8.4, "mean_absolute_difference_in_changes_between_members_as_percent_of_their_mean_size": 80.6}}}, {"quantity": "the mean surface stress, in N/m", "methods_and_checks": ["Single points, in VASP unless another code is named, on r²SCAN+rVV10 structures that the learned potential PET-MAD searched, at 0 K with static nuclei. One-shot HSE06 is HSE06's energy and levels on r²SCAN+rVV10's orbitals, without self-consistency. It hasn't been checked against measurements. A search with twice the effort, from another seed, found a lower form, by over 0.02 J/m², in 0 of 40 bare films that keep their phase. The largest gain was 0.00 J/m², or 0% of their mean surface energy. The records give the forms so found, but a film with no such start may have missed as much."], "members": [{"member": "AlN", "r²SCAN+rVV10": 1.22}, {"member": "GaN", "note": "A film that we count as having left this phase is 1.82 J/m² lower in r²SCAN+rVV10. The gap of the film is only 0.29 eV in r²SCAN+rVV10, so electrons may have moved between its faces or into empty states. Its k-mesh is then too coarse, so its energies and the vacuum's step are unsure, and no band edge is given. Any faces with which it leaves its phase are passed over, so its faces needn't be those that it has at other thicknesses.", "r²SCAN+rVV10": 1.14}, {"member": "ZnO", "r²SCAN+rVV10": 2.27}, {"member": "MgO", "r²SCAN+rVV10": 1.1}]}]}